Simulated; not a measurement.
{"formula": "C8H5F3N2", "space_group": "P3_2", "property": "orbital make-up of the electronic states", "method": {"name": "r²SCAN+rVV10, with Löwdin's projections of the states", "program": "our DFT code", "known_error": "In our tests on 61 crystals, our DFT code and VASP agreed within 0.05 eV on a centre and 1 point on a share nine times in ten, but another choice of orbitals often changes a share by 10 to 60% of itself, and typically moves a centre by 0.1 eV, or by 0.3 for an early metal's d and 0.7 for a metal's p."}, "notes": ["Our DFT code projects the states on free atoms' orbitals, made orthogonal by Löwdin's method, and our own script averages over energy, so counts and shares are approximate.", "A shell's centre is the mean energy of the middle 80% of its filled states, over all its element's atoms, and its marks are the means around their 10% and 90% points. Its count includes its share of the bonds, so a formally empty shell has one too.", "Energies are from the valence-band top, and states are counted down to −12 eV. A shell may have gaps between its marks, so its centre is a mean and needn't be a level. Weight in a distant band can pull a mark far out, and the centre too.", "The shares of the highest filled and the lowest empty state are means over any states that are degenerate with them. Those within 0.3 eV can differ, since a flatter band nearby can outweigh that state.", "The rest of the states lies in shells that aren't named, such as most elements' outer s, or in no orbital, as between the atoms.", "The remaining notes are on the crystal's structure and ground state.", "In a crystal of molecules, the gap in r²SCAN+rVV10 was typically 35 to 45% narrower than by G₀W₀ in our tests."], "caution": "Some of these results are doubtful; see the notes after them.", "values": {"filled_shells": {"C 2p": {"electrons_per_atom": 2.6, "centre_eV": -4.97, "lower_mark_eV": -10.0, "upper_mark_eV": -0.8}, "H 1s": {"electrons_per_atom": 0.6, "centre_eV": -5.98, "lower_mark_eV": -10.1, "upper_mark_eV": -3.1}, "N 2p": {"electrons_per_atom": 3.3, "centre_eV": -5.08, "lower_mark_eV": -9.8, "upper_mark_eV": -1.1}, "F 2p": {"electrons_per_atom": 5.1, "centre_eV": -6.06, "lower_mark_eV": -9.7, "upper_mark_eV": -4.3}}, "shares_within_0.3_eV_of_the_valence_band_top_percent": {"C 2p": 77, "N 2p": 21, "F 2p": 1, "the rest": 1}, "shares_within_0.3_eV_of_the_conduction_band_bottom_percent": {"C 2p": 64, "N 2p": 30, "F 2p": 1, "the rest": 4}, "shares_of_the_highest_filled_state_percent": {"C 2p": 81, "N 2p": 17, "F 2p": 1, "the rest": 1}, "shares_of_the_lowest_empty_state_percent": {"C 2p": 66, "N 2p": 29, "F 2p": 1, "the rest": 4}}, "structure": {"cell": {"a": 12.37, "c": 4.175}, "sites": [["C", "3a", -0.0033, 0.4371, 0], ["C", "3a", 0.0817, 0.298, 0.066], ["C", "3a", 0.0966, 0.524, 0.1767], ["C", "3a", 0.1823, 0.3856, 0.2486], ["C", "3a", 0.1875, 0.4982, 0.301], ["C", "3a", 0.3037, 0.0948, 0.1183], ["C", "3a", 0.3329, 0.0115, 0.2774], ["C", "3a", 0.3886, 0.2164, 0.9628], ["H", "3a", 0.0357, 0.9031, 0.3534], ["H", "3a", 0.1053, 0.6139, 0.2264], ["H", "3a", 0.114, 0.7484, 0.6794], ["H", "3a", 0.2626, 0.5683, 0.4458], ["H", "3a", 0.5303, 0.0736, 0.2425], ["N", "3a", 0.05, 0.1806, 0.9736], ["N", "3a", 0.1828, 0.0564, 0.1388], ["F", "3a", 0.3254, 0.2507, 0.7624], ["F", "3a", 0.4461, 0.3104, 0.1768], ["F", "3a", 0.4799, 0.2136, 0.7964]], "relaxed_in": "r²SCAN+rVV10", "starting_structure": "a measured one from the Crystallography Open Database"}, "ground_state": {"method": "r²SCAN+rVV10", "program": "our DFT code", "energy_above_hull_meV_per_atom": 294, "magnetic_order": "none"}, "notes_on_the_results": {"notes": ["What a shell has below the lowest energy that is counted, as in the 2s bands of N, O and F, is left out, so its count can be short. That limit may run through a band here, so the marks and centres of H 1s may depend on it.", "The remaining notes are on the crystal's structure and ground state.", "Its volume ends 7% smaller than in the measured structure from which it began. The calculation leaves out thermal and zero-point expansion."]}, "run_times": {"this_property": ["Our DFT code, r²SCAN+rVV10 single point with density of states (54 atoms, 54 k-points, 468-point k-mesh for the density of states): 2.1 min on 16 vCPUs (AMD EPYC)."]}}